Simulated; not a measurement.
{"formula": "BiKrF7", "space_group": "P2_1/c", "property": "band gap", "method": {"name": "HSE06, without phonons or spin–orbit coupling, but for the values that name the coupling", "program": "dft", "known_error": "In our tests on crystals of molecules or rare-gas atoms, HSE06's gap was 2 to 4.6 eV narrower than our G₀W₀'s and 3.8 narrower than one measured band gap, though 0.3 above one edge of absorption."}, "notes": ["The change that spin–orbit coupling makes to the gap is from HSE06 made self-consistent with it."], "values": {"band_gap_eV": 4.74, "gap_type": "direct", "valence_top_at": "Γ", "conduction_bottom_at": "Γ", "least_direct_gap_eV": 4.74, "band_gap_with_spin_orbit_eV": 4.72, "least_direct_gap_with_spin_orbit_eV": 4.72}, "structure": {"cell": {"a": 5.161, "b": 10.608, "c": 10.76, "beta": 96}, "sites": [["Bi", "4e", 0.097, 0.009, 0.2622], ["Kr", "4e", 0.4837, 0.7312, 0.9784], ["F", "4e", 0.0092, 0.6401, 0.1217], ["F", "4e", 0.0926, 0.5822, 0.3907], ["F", "4e", 0.1899, 0.103, 0.6963], ["F", "4e", 0.2555, 0.6359, 0.6826], ["F", "4e", 0.3038, 0.5611, 0.9335], ["F", "4e", 0.3528, 0.1221, 0.9781], ["F", "4e", 0.4176, 0.1105, 0.2482]], "relaxed_in": "r²SCAN+rVV10", "starting_structure": "a measured one from the Crystallography Open Database"}, "ground_state": {"method": "r²SCAN+rVV10", "program": "dft", "energy_above_hull_meV_per_atom": 0, "band_gap_eV": 3.25, "band_gap_with_spin_orbit_eV": 3.25, "magnetic_order": "none"}, "notes_on_the_results": {"notes": ["The remaining notes are on the crystal's structure and ground state.", "Its volume ends 5% smaller than in the measured structure from which it began. The calculation leaves out thermal and zero-point expansion."]}, "run_times": {"this_property": ["HSE06 single point with band energies, 2 runs (36 atoms): 26 s (8 k-points, bands at 1 k-point) and 38 s (12 k-points, bands at 7 k-points) on 16 vCPUs (Intel Xeon).", "HSE06+SOC single point with band energies (36 atoms, 8 k-points, bands at 1 k-point): 1.9 min on 32 vCPUs (Intel Xeon).", "Together these used 79 vCPU-minutes."]}}